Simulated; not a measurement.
{"formula": "CdAl4Sb4S", "space_group": "R3m", "property": "Seebeck coefficient against doping and temperature", "of": {"carriers": "electrons"}, "method": {"name": "Boltzmann equation at a constant relaxation time, on HSE06's bands with spin–orbit coupling, as our own script fitted them to its levels and r²SCAN's", "program": "The DFT code and BoltzTraP2 26.3.1", "known_error": "In our tests on 16 doped crystals with gaps under 1 eV in r²SCAN, it missed 66 measured coefficients by 20 μV/K in the median, and nine in ten by under 70. Our checks add no k-points between the lines that a note describes, so a value can occasionally be off by several times what they show, above all where many bands cross near an edge, as in a supercell."}, "notes": ["Each mass is that of one parabolic band with as many electrons and the same conductivity or Seebeck coefficient.", "The values without an axis are for grains of all orientations side by side.", "While one sign of carrier conducts, the coefficient depends on how the relaxation time changes with energy, and not on its length. The second set of values has scattering in proportion to the density of states, which in doped crystals missed measurements by more, nearly always falling short, and sometimes had the wrong sign.", "Doping only moves the Fermi level in the static crystal's bands, which is crude at 10²¹ per cm³. Phonon drag and polarons are left out, and whether the crystal can be so doped or so heated isn't calculated.", "The remaining notes are on the crystal's structure and ground state.", "Without spin–orbit coupling, a narrow gap in r²SCAN+rVV10 of a compound of Sb, Te, Hg or Tl can be too wide as well as too narrow.", "With spin–orbit coupling a gap in r²SCAN+rVV10 is usually too narrow, so it needn't be nearer the real one than the gap without."], "caution": "Some of these results are doubtful; see the notes after them.", "values": {"net_doping_per_cm3": [1e+18, 1e+19, 1e+20, 1e+21], "seebeck_coefficient_microvolt_per_K": {"300 K": [-282, -114, -32, null], "600 K": [-377, -192, -69, null], "900 K": [-443, -254, -120, null]}, "seebeck_coefficient_with_scattering_by_density_of_states_microvolt_per_K": {"300 K": [-230, -70, 0, null], "600 K": [-314, -130, -11, null], "900 K": [-368, -177, -30, null]}, "seebeck_coefficient_by_axis_microvolt_per_K": {"a": {"300 K": [-285, -118, -42, null], "600 K": [-386, -202, -86, null], "900 K": [-461, -273, -143, null]}, "c": {"300 K": [-278, -110, -8, null], "600 K": [-364, -176, -27, null], "900 K": [-414, -220, -58, null]}}, "conductivity_over_relaxation_time_1e18_per_ohm_m_s": {"300 K": [0.14, 1.2, 7.8, null], "600 K": [0.12, 1.1, 7.4, null], "900 K": [0.1, 0.95, 7.0, null]}, "conductivity_over_relaxation_time_by_axis_1e18_per_ohm_m_s": {"a": {"300 K": [0.12, 1.1, 8.2, null], "600 K": [0.1, 1.0, 8.0, null], "900 K": [0.094, 0.91, 7.7, null]}, "c": {"300 K": [0.18, 1.6, 7.1, null], "600 K": [0.15, 1.3, 6.3, null], "900 K": [0.11, 1.0, 5.5, null]}}, "undoped_seebeck_coefficient_microvolt_per_K": {"600 K": -270, "900 K": -216}, "undoped_seebeck_coefficient_with_scattering_by_density_of_states_microvolt_per_K": {"600 K": -677, "900 K": -470}, "undoped_seebeck_coefficient_by_axis_microvolt_per_K": {"a": {"600 K": 16, "900 K": -45}, "c": {"600 K": -1066, "900 K": -730}}, "undoped_conductivity_over_relaxation_time_1e18_per_ohm_m_s": {"600 K": 3.7e-05, "900 K": 0.0025}, "undoped_conductivity_over_relaxation_time_by_axis_1e18_per_ohm_m_s": {"a": {"600 K": 4e-05, "900 K": 0.0028}, "c": {"600 K": 2.9e-05, "900 K": 0.0019}}, "undoped_carriers_of_each_sign_per_cm3": {"600 K": 190000000000000.0, "900 K": 1.6e+16}, "fermi_level_above_the_conduction_band_bottom_eV": {"300 K": [-0.02, 0.07, 0.3, null], "600 K": [-0.1, 0.04, 0.28, null], "900 K": [-0.21, -0.01, 0.25, null]}, "conductivity_mass_in_electron_masses": {"300 K": [0.21, 0.23, 0.36, null], "600 K": [0.24, 0.25, 0.38, null], "900 K": [0.28, 0.3, 0.4, null]}, "seebeck_mass_in_electron_masses": {"300 K": [0.19, 0.2, 0.23, null], "600 K": [0.2, 0.21, 0.26, null], "900 K": [0.23, 0.23, 0.32, null]}, "highest_power_factor_over_relaxation_time_1e10_W_per_m_K2_s": {"300 K": 2.0, "600 K": 13, "900 K": 31}, "doping_at_that_power_factor_per_cm3": {"300 K": 3e+20, "600 K": 4e+20, "900 K": 4e+20}, "seebeck_coefficient_at_that_power_factor_microvolt_per_K": {"300 K": -37, "600 K": -83, "900 K": -118}, "with_a_coefficient_of_at_least_100_microvolt_per_K": {"highest_power_factor_over_relaxation_time_1e10_W_per_m_K2_s": {"300 K": 1.7, "600 K": 4.3}, "doping_at_that_power_factor_per_cm3": {"300 K": 7e+18, "600 K": 2e+19}, "seebeck_coefficient_at_that_power_factor_microvolt_per_K": {"300 K": -138, "600 K": -142}}, "gap_of_these_bands_eV": 1.14}, "structure": {"cell": {"a": 4.325, "c": 52.529}, "sites": [["Cd", "3a", 0, 0, 0], ["Al", "3a", 0, 0, 0.1961], ["Al", "3a", 0, 0, 0.3936], ["Al", "3a", 0, 0, 0.5973], ["Al", "3a", 0, 0, 0.7948], ["Sb", "3a", 0, 0, 0.1452], ["Sb", "3a", 0, 0, 0.5465], ["Sb", "3a", 0, 0, 0.744], ["Sb", "3a", 0, 0, 0.9475], ["S", "3a", 0, 0, 0.3504]], "relaxed_in": "r²SCAN+rVV10", "starting_structure": "a calculated one, made by putting other elements into a structure from the Materials Project or the Crystallography Open Database and relaxing it with the learned potential PET-OMat"}, "ground_state": {"method": "r²SCAN+rVV10", "program": "dft", "energy_above_hull_meV_per_atom": 16, "magnetic_order": "none"}, "notes_on_the_results": {"notes": ["The bands are r²SCAN's, corrected by a fit to HSE06's own levels at 36 k-points. Near the edges the fit misses a point that is left out of it by about 1 meV, on average.", "The bands have a gap of 1.14 eV, against a gap of 0.83 eV in r²SCAN with spin–orbit coupling.", "The sums count the calculated bands' states within 1.2 eV of the band edges, with BoltzTraP2's limit on the Fermi function's argument (fd._FD_XMAX) set to 60. For the second set, our script finds the mean squared velocity at each energy in bins of 0.005 meV, on up to eight randomly shifted k-meshes.", "BoltzTraP2 interpolated the bands from 498 k-points that symmetry leaves distinct, and misses further points near the edges by about 1 meV. The crystal's lattice planes lie up to 17.5 Å apart, so each k-point near a band edge was put on a line of 16 across the zone, at right angles to those planes. As a check, the sums were repeated with lines of half as many, and with a Fourier series that is smoother from one line to the next, each time with other random shifts. That changes the given tables of Seebeck coefficients and conductivities by 2% or less, with a coefficient's size taken as at least 86 μV/K and at most 500.", "The undoped values hang on the gap, and the coefficient above all on the assumption that electrons and holes have the same relaxation time. At 600 and 900 K they hold only for a perfect crystal, since a real one's defects can outnumber so few carriers. At 300 K so few carriers cross the gap that they aren't given.", "A null Seebeck coefficient at one doping is where the Fermi level would lie over 0.5 eV beyond the gap, which wasn't calculated.", "The highest power factor is sought among the dopings of 10¹⁷ to 10²¹ per cm³ that give the coefficient the carriers' own sign, and leave the Fermi level within 0.5 eV of the gap. At 300, 600 and 900 K it is still rising at one of those limits. At 300 and 600 K its coefficient is under 100 μV/K in size, so the carriers' own conduction of heat would leave a poor thermoelectric."]}, "run_times": {"this_property": ["r²SCAN single point, 2 runs (10 atoms): 10 s (49 k-points) and 15 s (169 k-points) on 4 vCPUs (AMD EPYC).", "r²SCAN single point with band energies, 2 runs (10 atoms, 49 k-points): 8 s (bands at 3 k-points) and 13 s (bands at 28 k-points) on 4 vCPUs (AMD EPYC).", "r²SCAN+SOC single point with band energies, 8 runs (10 atoms, 49 k-points): from 14 s (bands at 4 k-points) to 1.7 min (bands at 142 k-points) on 16 vCPUs, summing to 5.3 min.", "Gaussian-process model of a hybrid's correction to the bands, 3 runs: 1 to 2 s each on 4 vCPUs (AMD EPYC), summing to 4 s.", "HSE06+SOC single point with band energies, 2 runs (10 atoms, 16 k-points, light settings): 4.8 min (bands at 14 k-points) and 6.7 min (bands at 18 k-points) on 16 vCPUs (AMD EPYC).", "BoltzTraP2, band interpolation and Boltzmann transport, 3 runs (10 atoms, 24 bands): from 8 s (258 irreducible k-points) to 24 s (498 irreducible k-points) on 4 vCPUs (AMD EPYC), summing to 53 s.", "Together these used 4.6 vCPU-hours."]}}